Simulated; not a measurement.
{"formula": "ScMgRh4", "space_group": "F-43m", "property": "orbital make-up of the electronic states", "method": {"name": "r²SCAN, with Löwdin's projections of the states", "program": "our DFT code", "known_error": "In our tests on 61 crystals, our DFT code and VASP agreed within 0.05 eV on a centre and 1 point on a share nine times in ten, but another choice of orbitals often changes a share by 10 to 60% of itself, and typically moves a centre by 0.1 eV, or by 0.3 for an early metal's d and 0.7 for a metal's p."}, "notes": ["Our DFT code projects the states on free atoms' orbitals, made orthogonal by Löwdin's method, and our own script averages over energy, so counts and shares are approximate.", "A shell's centre is the mean energy of the middle 80% of its filled states, over all its element's atoms, and its marks are the means around their 10% and 90% points. Its count includes its share of the bonds, so a formally empty shell has one too.", "Energies are from the Fermi level, and states are counted down to −12 eV, or −17 for Sc 3d. A shell may have gaps between its marks, so its centre is a mean and needn't be a level. Weight in a distant band can pull a mark far out, and the centre too.", "Densities of states are of both spins, and are converged to about 5%, except beside narrow peaks and in dips. Those at the Fermi level are averaged over about 0.1 eV, so beside a steep edge they take in its tail.", "The rest of the states lies in shells that aren't named, such as most elements' outer s, or in no orbital, as between the atoms. Most metals' empty p shells aren't projected on, so their neighbours' counts and shares take in part of that weight.", "The d shell of Sc is wide enough to take in part of the neighbours' states, so its weight in the filled states and at the Fermi level can be too high."], "values": {"filled_shells": {"Sc 3d": {"electrons_per_atom": 1.7, "centre_eV": -2.22, "lower_mark_eV": -4.4, "upper_mark_eV": -0.7}, "Rh 4d": {"electrons_per_atom": 8.4, "centre_eV": -2.68, "lower_mark_eV": -4.8, "upper_mark_eV": -0.6}}, "states_at_the_fermi_level_per_eV_per_atom": 0.62, "mean_states_per_eV_per_atom_in_ranges_from_the_fermi_level": {"−1.5 to 0 eV": 1.19, "−0.3 to 0 eV": 0.95, "0 to 0.3 eV": 0.63, "0 to 1.5 eV": 0.62}, "shares_at_the_fermi_level_percent": {"Rh 4d": 82, "Sc 3d": 8, "the rest": 9}, "states_at_the_fermi_level_per_eV_per_atom_of_its_element": {"Sc 3d": 0.31, "Rh 4d": 0.76}}, "structure": {"cell": {"a": 7.265}, "sites": [["Sc", "4a", 0, 0, 0], ["Mg", "4c", 0.25, 0.25, 0.25], ["Rh", "16e", 0.6248, 0.6248, 0.6248]], "relaxed_in": "r²SCAN", "starting_structure": "a calculated one from the Alexandria database"}, "ground_state": {"method": "r²SCAN", "program": "our DFT code", "energy_above_hull_meV_per_atom": 68, "magnetic_order": "none"}, "notes_on_the_results": {"notes": ["Within 1.5 eV of the Fermi level the density of states, per eV and atom and averaged over about 0.1 eV, is highest (1.97) at −0.75 eV. It stays above half of that from −2.33 to −0.53 eV, which reaches beyond those 1.5 eV. Within 1.5 eV of the Fermi level it is lowest (0.47) at +1.00 eV."]}, "run_times": {"this_property": ["Our DFT code, r²SCAN single point with density of states (6 atoms, 9×9×9 k-mesh, 16×16×16 k-mesh for the density of states): 23 s on 4 vCPUs (AMD EPYC)."]}}